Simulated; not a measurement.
{"formula": "Sb2S3", "space_group": "Pnma", "property": "a dopant's or impurity's charge states, levels and formation energy", "of": {"defect": "Pb on Sb's site", "site": ["Sb", "4c", 0.029, 0.25, 0.1735]}, "series": ["Guests on Sb's site in Sb2S3 (Pnma)", "Pb on Sb's site in different crystals"], "results": {"r²SCAN+rVV10": {"method": {"name": "r²SCAN+rVV10 supercell at one k-point, searched from several starting structures in PBEsol, corrected for its size, and set against HSE06's band edges, with the energies of the states that are stable or nearly so from a larger supercell of 120 atoms at four k-points", "program": "VASP 6.6.1 for the supercells and the alignment of the band edges, and our DFT code for the host's permittivities, gap in HSE06 and competing phases, with our own scripts for the search, the relaxations and the size correction", "known_error": "As it's run here, 23 levels of single acceptors were 0.20 eV from measured ones on average, or 48% of their mean depth, and mostly too deep. It gave no value for 1 more, which may be the harder ones. The tests of the method as it's run here weren't blind: the calculation, and our rules for which values count, were refined after results on those cases had been seen, though nothing was fitted to them. With earlier builds and no larger supercell, a blind test missed our pass mark on 15 acceptors, whose depths were 0.20 eV from measured ones on average (75% of the mean depth), and mostly too large. Formation energies were checked only for 8 interstitial 3d metals in Si, and were 0.43 eV (16%) from measured ones on average, and mostly too low.", "formation_energies": "They are VASP's, all raised by 0.01 eV, which is our DFT code's difference from it on single points at a charge of −1, each with its own elements. That is because VASP's PAW files here are lighter."}, "values": {"host_band_gap_in_HSE06_eV": 1.83, "stable_charges": [1, -1], "transition_levels": [{"charges": "+1/-1", "above_valence_band_eV": 0.4, "below_conduction_band_eV": 1.43}], "formation_energy_with_fermi_level_at_valence_band_top_eV": {"+1": 0.12, "-1": 0.92}, "formation_energy_with_fermi_level_in_mid_gap_eV": 0.0, "growth_for_these_energies": {"favours_the_defect": "most", "chemical_potentials_from_elements_at_0_K_eV": {"Pb": -1.42, "Sb": -0.8}, "in_equilibrium_with": ["elemental S", "solid Pb₃Sb₈S₁₅ from the Materials Project"]}}, "bader_charges": {"method": "Bader's partition of r²SCAN+rVV10's density in our DFT code, on VASP's structures and spins, in units of e. They are usually much smaller than formal charges.", "by_the_cell's_charge": {"+1": {"guest": 1.11, "atom_that_it_replaces": 1.28, "nearest_neighbours": [{"element": "S", "count": 7, "mean_charge": -0.76, "in_the_perfect_crystal": -0.86}]}, "−1": {"guest": 1.06, "atom_that_it_replaces": 1.28, "nearest_neighbours": [{"element": "S", "count": 6, "mean_charge": -0.9, "in_the_perfect_crystal": -0.86}]}}}, "second_code": {"method": "Our DFT code repeated the stable states in r²SCAN+rVV10 as single points on VASP's structures and spins, with its own PAW files and its own energies of the elements. It then searched each for a lower electronic state, with the spin free and the atoms held. The structures, the band edges, any change in a larger supercell and any hydrogen-like estimate are taken from the first calculation, so those aren't checked.", "levels_above_valence_band": {"(+1/−1)": {"VASP_eV": 0.4, "dft_eV": 0.39, "difference_as_percent_of_the_gap": -0.3}}, "formation_energy_from_the_elements_in_mid_gap": {"VASP_eV": -0.63, "dft_eV": -0.62, "difference_as_percent": 1.3}, "search_by_charge": {"+1": "It found no state more than 0.05 eV lower.", "−1": "It found no state more than 0.05 eV lower."}}}, "HSE06": {"method": {"name": "HSE06 supercell at one k-point, with the atoms relaxed from where r²SCAN+rVV10 left them after a search in PBEsol, and corrected for its size, with r²SCAN+rVV10's changes of energy in a larger supercell of 120 atoms at four k-points", "program": "Our DFT code, after the semilocal runs in VASP 6.6.1, with our own scripts for the search, the relaxations and the size correction", "known_error": "As it's run here, 22 levels of single acceptors were 0.12 eV from measured ones on average, or 29% of their mean depth. It gave no value for 2 more, which may be the harder ones. The tests of the method as it's run here weren't blind: the calculation, and our rules for which values count, were refined after results on those cases had been seen, though nothing was fitted to them."}, "values": {"host_band_gap_eV": 1.84, "stable_charges": [1, -1], "transition_levels": [{"charges": "+1/-1", "above_valence_band_eV": 0.44, "below_conduction_band_eV": 1.39}]}}, "DD-RSH-CAM": {"method": {"name": "DD-RSH-CAM supercell at one k-point, with the atoms relaxed from where r²SCAN+rVV10 left them after a search in PBEsol, and corrected for its size, with r²SCAN+rVV10's changes of energy in a larger supercell of 120 atoms at four k-points", "program": "Our DFT code, after the semilocal runs in VASP 6.6.1, with our own scripts for the search, the relaxations and the size correction", "known_error": "As it's run here, 20 levels of single acceptors were 0.53 eV from measured ones on average, or 122% of their mean depth, and mostly too deep. We count that as a miss. It gave no value for 4 more, which may be the harder ones. The tests of the method as it's run here weren't blind: the calculation, and our rules for which values count, were refined after results on those cases had been seen, though nothing was fitted to them."}, "values": {"host_band_gap_eV": 1.81, "stable_charges": [1, -1], "transition_levels": [{"charges": "+1/-1", "above_valence_band_eV": 0.44, "below_conduction_band_eV": 1.37}]}}}, "agreement": "The functionals r²SCAN+rVV10, HSE06 and DD-RSH-CAM agree that this defect can turn positive (a donor level) or negative (an acceptor level), and that it is stable at a charge of +1 and −1. A level counts here however deep it is, and needn't dope the crystal. The one level that can be compared is (+1/−1): r²SCAN+rVV10, HSE06 and DD-RSH-CAM put it 22%, 24% and 24% of the way up their gaps, and differ by 2% of the gap. These results aren't independent: the hybrids start from r²SCAN+rVV10's structures and spins, or from each other's, and try no other charge, and r²SCAN+rVV10 takes HSE06's band edges.", "formation_energy_from_the_elements_in_mid_gap": {"about": "The guest comes from its element at 0 K, and any atom that it replaces returns to its own, so no compound limits their chemical potentials. The Fermi level is in the middle of HSE06's gap, and each method has its own lowest charge there. The elements have r²SCAN's structures and magnetic orders in each method, but for weak moments and moves worth under 0.05 eV, and any change that r²SCAN found in a larger supercell is added in each. Unless it's noted otherwise, the r²SCAN and rev-vdW-DF2 values are VASP's, shifted by our DFT code's difference from it on single points in r²SCAN. The HSE06 value comes from the same code and supercells as its levels, with no dispersion forces. The rev-vdW-DF2 value comes from single points in VASP on r²SCAN's structures and spins, at each charge within 0.5 eV of the lowest in r²SCAN. HSE06's and rev-vdW-DF2's formation energies haven't been checked against measurements.", "r²SCAN+rVV10": {"program": "VASP, shifted towards our DFT code", "charge": -1, "energy_eV": -0.62}, "HSE06": {"program": "our DFT code", "charge": -1, "energy_eV": -0.51, "by_charge_with_fermi_level_at_valence_band_top_eV": {"+1": -0.47, "−1": 0.41}}, "rev-vdW-DF2": {"program": "VASP, shifted towards our DFT code", "charge": -1, "energy_eV": -0.45}, "agreement": {"on_the_sign": "they agree", "spread_eV": 0.17, "spread_as_percent_of_the_mean_size": 32}}, "explaining_quantities": {"about": "These are for the first supercell, and the charges that came out stable, except those whose energy is only an estimate. Each functional relaxes from the last one's structure, and stops once it's predicted to gain under 8 meV more (16 in r²SCAN, after its first step), so distances may be a few hundredths of an Å off its own minimum, or still the last one's. One k-point can split bonds that should be equal, by as much as 6% for a soft centre in a narrow gap, and so a splitting of that size doesn't show a real distortion. A guest's move off its site may be false too. Orbitals are Kohn–Sham ones at the supercell's one k-point, which misses the band edges, and count from that functional's own valence-band top with no correction for the cell's charge, so they aren't transition levels. The nearest atoms needn't all be bonded.", "host_band_edges_on_r²SCAN+rVV10's_structure_with_the_mean_potentials_aligned": {"r²SCAN+rVV10": {"valence_band_top_eV": 0.0, "conduction_band_bottom_eV": 1.45}, "HSE06": {"valence_band_top_eV": -0.23, "conduction_band_bottom_eV": 1.6}}, "host_static_permittivity_in_r²SCAN_principal_values": [11.1, 76.5, 126.2], "r²SCAN+rVV10": {"moments_and_shares": "within VASP's atomic spheres", "nearest_atoms_of_the_replaced_atom_Å": {"S": [2.53, 2.54, 2.55, 3.11, 3.13, 3.16]}, "by_charge": {"+1": {"nearest_atoms_Å": {"S": [2.82, 2.83, 2.93, 2.96, 3.01, 3.17, 3.19]}, "guest_off_its_site_Å": 0.58, "largest_move_of_a_host_atom_Å": 0.92, "the_cell's_moment_μB": 0, "highest_filled_orbital": {"eV": -0.13, "percent_on_the_guest": 0}, "lowest_empty_orbital": {"eV": 1.62, "percent_on_the_guest": 0}}, "-1": {"no_atom_moved_in_this_functional": true, "nearest_atoms_Å": {"S": [2.81, 2.81, 2.83, 3.04, 3.14, 3.16, 3.49]}, "guest_off_its_site_Å": 0.27, "largest_move_of_a_host_atom_Å": 0.18, "the_cell's_moment_μB": 0, "highest_filled_orbital": {"eV": -0.1, "percent_on_the_guest": 2}, "lowest_empty_orbital": {"eV": 1.81, "percent_on_the_guest": 1}}}}, "HSE06": {"moments_and_shares": "Hirshfeld's and Voronoi's, in our DFT code", "nearest_atoms_of_the_replaced_atom_Å": {"S": [2.51, 2.53, 2.53, 3.12]}, "by_charge": {"+1": {"nearest_atoms_Å": {"S": [2.81, 2.83, 2.93, 2.94, 3.0, 3.18, 3.21]}, "guest_off_its_site_Å": 0.59, "largest_move_of_a_host_atom_Å": 0.96, "the_cell's_moment_μB": 0, "highest_filled_orbital": {"eV": -0.17, "percent_on_the_guest": 0}, "lowest_empty_orbital": {"eV": 2.11, "percent_on_the_guest": 0}}, "-1": {"nearest_atoms_Å": {"S": [2.81, 2.81, 2.82, 3.07, 3.14, 3.15]}, "guest_off_its_site_Å": 0.28, "largest_move_of_a_host_atom_Å": 0.2, "the_cell's_moment_μB": 0, "highest_filled_orbital": {"eV": -0.14, "percent_on_the_guest": 1}, "lowest_empty_orbital": {"eV": 2.24, "percent_on_the_guest": 1}}}}, "DD-RSH-CAM": {"moments_and_shares": "Hirshfeld's and Voronoi's, in our DFT code", "nearest_atoms_of_the_replaced_atom_Å": {"S": [2.51, 2.53, 2.53, 3.12]}, "by_charge": {"+1": {"nearest_atoms_Å": {"S": [2.82, 2.83, 2.94, 2.94, 3.0, 3.18, 3.21]}, "guest_off_its_site_Å": 0.59, "largest_move_of_a_host_atom_Å": 0.96, "the_cell's_moment_μB": 0, "highest_filled_orbital": {"eV": -0.18, "percent_on_the_guest": 0}, "lowest_empty_orbital": {"eV": 2.08, "percent_on_the_guest": 0}}, "-1": {"nearest_atoms_Å": {"S": [2.81, 2.82, 2.83, 3.07, 3.14, 3.15]}, "guest_off_its_site_Å": 0.28, "largest_move_of_a_host_atom_Å": 0.2, "the_cell's_moment_μB": 0, "highest_filled_orbital": {"eV": -0.15, "percent_on_the_guest": 1}, "lowest_empty_orbital": {"eV": 2.22, "percent_on_the_guest": 1}}}}}, "structure": {"host": {"relaxed_in": "r²SCAN+rVV10", "relaxed_by": "our DFT code", "cell": {"a": 11.467, "b": 3.841, "c": 11.223}, "sites": [["Sb", "4c", 0.029, 0.25, 0.1735], ["Sb", "4c", 0.3524, 0.25, 0.9652], ["S", "4c", 0.0497, 0.25, 0.6223], ["S", "4c", 0.2047, 0.25, 0.3092], ["S", "4c", 0.3759, 0.25, 0.561]], "starting_structure": "a calculated one from the Materials Project"}, "defect_in_r²SCAN+rVV10": {"supercell_vectors_Å": [[0.0, 0.0, -11.223], [0.0, -11.467, 0.0], [-11.522, 0.0, 0.0]], "the_16_nearest_atoms_from_the_guest_by_charge_Å": {"+1": [["S", -1.9, 1.97, 0.68], ["S", 1.94, 1.61, 1.29], ["S", -0.13, -1.21, 2.66], ["S", -0.85, 2.66, -0.98], ["S", 1.78, -0.45, -2.38], ["S", -2.09, -0.36, -2.35], ["S", -0.16, -3.18, -0.2], ["Sb", 3.75, 0.53, 0.05], ["Sb", -4.01, 0.56, -0.25], ["Sb", 1.81, -0.04, 3.74], ["Sb", 1.91, 1.77, -3.41], ["Sb", -2.14, 1.93, -3.27], ["Sb", -0.11, -1.51, -4.16], ["Sb", 1.78, -3.84, 1.57], ["Sb", -2.04, -0.06, 4.03], ["Sb", -2.1, -3.78, 1.57]], "-1": [["S", -2.06, 1.39, 1.31], ["S", 2.05, 1.39, 1.33], ["S", -0.03, 2.3, -1.64], ["S", -0.05, -1.55, 2.61], ["S", 1.92, -0.65, -2.4], ["S", -1.95, -0.65, -2.39], ["S", -0.02, -3.48, -0.24], ["Sb", 3.84, 0.31, 0.04], ["Sb", -3.86, 0.3, 0.04], ["Sb", 1.85, 1.65, -3.29], ["Sb", -1.9, 1.64, -3.31], ["Sb", 1.91, -0.4, 3.83], ["Sb", -1.98, -0.41, 3.81], ["Sb", -0.03, -1.76, -4.14], ["Sb", 0.01, 3.96, 2.27], ["S", 3.82, 2.29, -1.58]]}}}, "notes": {"on all the methods": ["Charges from +1 to −1 were calculated, in a supercell of 60 atoms whose images lie 11.2 Å apart. There, at one mean-value k-point, away from Γ, VASP relaxed 43 defect structures with PBEsol, and then, with r²SCAN+rVV10, the best at each charge that the defect held. A relaxation stops, often at its first step in the second functional, once it is predicted to gain under 4 meV more in the first or 8 meV in the second (16 after its first step), and that gain is counted. One that runs out of steps may have up to 50 meV left. The size correction (after Kumagai and Oba) uses a static permittivity of 11 to 126 by axis. Of the structures in PBEsol, 16 began from random distortions on the reported site, at charges of +1 and −1, and nine of these came to no usable end. Where PBEsol left other forms near the best there, the lowest few were relaxed in r²SCAN+rVV10 too. Last, one in PBEsol began from the best structure of a nearby charge. That stage found no clearly lower state that is counted. Each of two sites of Sb had its own search through the charges. The numbers here are for the site Sb1, on which the defect costs least in r²SCAN+rVV10, to within 0.05 eV, at a charge of +1.", "Spin–orbit coupling is left out, and could move a level in the 6p shell of Pb by half an eV or more, though hardly one in its 6s shell.", "The levels on the other site are only for information, and are from r²SCAN+rVV10's energies in the first supercell, counted from HSE06's valence-band top. On Sb2 it costs 0.09 eV more in mid-gap, and has (+1/−1) at 0.31 eV.", "Only the nearest neighbours are listed, so longer bonds may be left out.", "An element's sites are numbered in the order in which the structure lists them.", "Every value leaves out spin–orbit coupling, which in r²SCAN+rVV10 narrows the host's gap by 0.06 eV (4%).", "The host was relaxed with its symmetry kept. On a coarser k-mesh that both codes took, VASP's gap with the supercell's PAW files differs from our DFT code's in HSE06 by −0.042 eV (−2.3%), and in DD-RSH-CAM by −0.082 eV (−4.5%). The conduction-band bottom is set by our DFT code's gap, so depths below it from VASP's cells would change by as much against VASP's own.", "DD-RSH-CAM's share of exact exchange comes from the electronic permittivity in r²SCAN, and wasn't made self-consistent. Fitted to the screening in the random-phase approximation on r²SCAN's bands, its inverse range is 1.24 Å⁻¹.", "The search can still miss a lower structure. In 91 settled defects of a random sample, twelve further random starting structures at each charge that they held lowered the least energy at some Fermi level by over 0.1 eV in 11, in r²SCAN's first supercell. The median of those falls was 0.4 eV (17% of the gap), and the largest 1.9 eV. Counting unstable charges too, 27 of 424 states fell by over 0.1 eV. This record's values include no such further random structures.", "To scale any error here, 0.1 eV is 5.5% of this crystal's gap in HSE06. The tests and other runs of ours that the methods' notes cite mostly used earlier builds of the programs."], "on r²SCAN+rVV10": ["Aligned by the mean electrostatic potential, HSE06's valence-band top lies 0.23 eV below r²SCAN+rVV10's, and its conduction-band bottom 0.15 eV above r²SCAN+rVV10's, whose gap is 1.45 eV with the supercell's settings. Unless it is said below, a deep level stays put while those edges move, so its depth changes by that edge's shift.", "With r²SCAN+rVV10, VASP also relaxed the states that are stable or nearly so in a larger supercell, of 120 atoms whose images lie 16.0 Å apart, and corrected them likewise. That changed their energies by −0.08 eV at +1 and 0.00 eV at −1. In that cell they and the perfect crystal were last relaxed with four k-points in place of one, which by itself changed their energies by up to 0.01 eV. The results include those changes, while the structures are the first cell's. Any other charge takes the change of the nearest one that was repeated. Counting from the valence-band top, the first cell alone gave (+1/−1) at 0.36 eV.", "The level (+1/−1) takes more than one electron at once (negative U), and there the charge 0 lies 0.39 eV higher by a hydrogen-like estimate.", "At a charge of −1, it has 6 S at 2.81 to 3.16 Å, where Sb had 6 S at 2.53 to 3.16 Å, and lies 0.3 Å off the site. At a charge of +1, it has 7 S at 2.82 to 3.19 Å, where Sb had 5 S at 2.53 to 3.12 Å, and lies 0.6 Å off the site, and one S atom has moved 0.9 Å off its site, and two S have formed a bond of 2.08 Å.", "With the Fermi level less than 0.91 eV below the conduction-band bottom its energy is below zero, so it would form until it had pushed the Fermi level back.", "The chemical potentials rest on energies at 0 K in r²SCAN+rVV10, by our DFT code, of the elements, the host and any competing phases, each relaxed within its symmetry and searched for lower magnetic states in small cells. Those phases were picked from lists of known and predicted crystals by earlier calculations and learned potentials' estimates, so one may have been missed. Unmeasured cells that seem to be only the host with a little of the guest weren't counted."], "on HSE06": ["Our DFT code then relaxed the perfect cell and two of the defect's structures in HSE06, on the same lattice but without dispersion forces. The perfect cell's atoms moved by up to 0.03 Å, which gained 0.14 eV, and the defect's structures were given the same moves beforehand. The valence-band top and the gap of 1.84 eV are HSE06's by our DFT code for the crystal's own cell, whose atoms were relaxed likewise, but on a k-mesh and with its symmetry kept. That widened the gap by 0.01 eV.", "At each structure's end our DFT code searched for a lower electronic state, with the net spin free. The atoms were held in that search, so it can miss a state that is lower only once they have moved. For the states that count it found none more than 0.03 eV lower.", "With r²SCAN+rVV10, VASP also relaxed the states that are stable or nearly so in a larger supercell, of 120 atoms whose images lie 16.0 Å apart, and corrected them likewise. That changed their energies by −0.08 eV at +1 and 0.00 eV at −1. In that cell they and the perfect crystal were last relaxed with four k-points in place of one, which by itself changed their energies by up to 0.01 eV. HSE06 wasn't run in that cell, and its energies at those charges are given the same changes. Any other charge takes the change of the nearest one that was repeated.", "As the Fermi level rises through the gap, the defect's charge goes from +1 to −1. (+1/−1) lies 0.44 eV above the valence-band top and 1.39 eV below the conduction-band bottom. It takes more than one electron at once (negative U), and there the charge 0 lies 0.44 eV higher by a hydrogen-like estimate.", "Counting from the valence-band top, the study from r²SCAN+rVV10's energies, in HSE06's gap of 1.83 eV on r²SCAN's structure, has (+1/−1) at 0.40 eV.", "At a charge of −1, it has 6 S at 2.81 to 3.15 Å, where Sb had 6 S at 2.50 to 3.20 Å, and lies 0.3 Å off the site. At a charge of +1, it has 7 S at 2.81 to 3.21 Å, where Sb had 5 S at 2.50 to 3.13 Å, and lies 0.6 Å off the site, and one S atom has moved 1.0 Å off its site, and two S have formed a bond of 2.09 Å.", "The defect's own relaxation in HSE06 gained 0.03 eV at +1 and 0.01 eV at −1."], "on DD-RSH-CAM": ["Our DFT code then relaxed the perfect cell and two of the defect's structures in DD-RSH-CAM, on the same lattice but without dispersion forces. The perfect cell's atoms moved by up to 0.03 Å, which gained 0.10 eV, and the defect's structures were given the same moves beforehand. The valence-band top and the gap of 1.81 eV are DD-RSH-CAM's by our DFT code for the crystal's own cell, whose atoms were relaxed likewise, but on a k-mesh and with its symmetry kept. That widened the gap by 0.01 eV. DD-RSH-CAM's share of exact exchange falls from 100% at short range to 9% at long range, which is the inverse of the crystal's electronic permittivity, and is half way between at 0.4 Å.", "At each structure's end our DFT code searched for a lower electronic state, with the net spin free. The atoms were held in that search, so it can miss a state that is lower only once they have moved. For the states that count it found none more than 0.03 eV lower.", "With r²SCAN+rVV10, VASP also relaxed the states that are stable or nearly so in a larger supercell, of 120 atoms whose images lie 16.0 Å apart, and corrected them likewise. That changed their energies by −0.08 eV at +1 and 0.00 eV at −1. In that cell they and the perfect crystal were last relaxed with four k-points in place of one, which by itself changed their energies by up to 0.01 eV. DD-RSH-CAM wasn't run in that cell, and its energies at those charges are given the same changes. Any other charge takes the change of the nearest one that was repeated.", "As the Fermi level rises through the gap, the defect's charge goes from +1 to −1. (+1/−1) lies 0.44 eV above the valence-band top and 1.37 eV below the conduction-band bottom. It takes more than one electron at once (negative U), and there the charge 0 lies 0.44 eV higher by a hydrogen-like estimate.", "Counting from the valence-band top, the study from r²SCAN+rVV10's energies, in HSE06's gap of 1.8 eV, has (+1/−1) at 0.40 eV. That puts (+1/−1) 1.43 eV below HSE06's conduction-band bottom.", "At a charge of −1, it has 6 S at 2.81 to 3.15 Å, where Sb had 6 S at 2.50 to 3.20 Å, and lies 0.3 Å off the site. At a charge of +1, it has 7 S at 2.82 to 3.21 Å, where Sb had 5 S at 2.50 to 3.13 Å, and lies 0.6 Å off the site, and one S atom has moved 1.0 Å off its site, and two S have formed a bond of 2.08 Å.", "The defect's own relaxation in DD-RSH-CAM gained 0.02 eV at +1 and 0.01 eV at −1."]}, "run_times": ["HSE06 single point, with a search for lower states, in our DFT code (60 atoms): 132 s on 8 vCPUs (AMD EPYC).", "HSE06 relaxation, with a search for lower states, in our DFT code (60 atoms): 11 s on one H100.", "HSE06 band edges of the host in our DFT code, 2 runs (20 atoms): 21 to 49 s each on 16 vCPUs (AMD EPYC, Intel Xeon).", "HSE06 relaxation of the host's own cell in our DFT code (20 atoms): 162 s on 8 vCPUs (Intel Xeon).", "HSE06 relaxation, with a search for lower states, in our DFT code, 2 runs (60 atoms): 199 to 457 s each on 8 vCPUs (AMD EPYC, Intel Xeon).", "DD-RSH-CAM single point, with a search for lower states, in our DFT code (60 atoms): 189 s on 8 vCPUs (AMD EPYC).", "DD-RSH-CAM relaxation, with a search for lower states, in our DFT code, 3 runs (60 atoms): 157 to 859 s each on 8 vCPUs (AMD EPYC, Intel Xeon).", "DD-RSH-CAM band edges of the host in our DFT code, 2 runs (20 atoms): 25 to 55 s each on 16 vCPUs (AMD EPYC, Intel Xeon).", "DD-RSH-CAM relaxation of the host's own cell in our DFT code (20 atoms): 129 s on 8 vCPUs (AMD EPYC).", "HSE06 single point of a reference in our DFT code, 2 runs (1 to 2 atoms): 15 to 18 s each on 8 vCPUs (AMD EPYC).", "r²SCAN+rVV10 single point, with a search for lower states, in our DFT code, 3 runs (60 atoms): 56 to 150 s each on 8 vCPUs (Intel Xeon).", "r²SCAN+rVV10 single point of a reference in our DFT code, 2 runs (1 to 2 atoms): 2 to 6 s each on 8 vCPUs (AMD EPYC, Intel Xeon)."]}